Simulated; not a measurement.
{"formula": "AgCl", "space_group": "Cmcm", "property": "effective masses", "method": {"name": "r²SCAN without spin–orbit coupling or phonons, as the bare bands' conductivity masses, averaged over each edge's carriers at 300 K", "program": "The DFT code and BoltzTraP2 26.3.1"}, "notes": ["A carrier's mass is the harmonic mean over directions.", "The distance to the next band is the least at one k-point, among the states within 0.1 eV of the edge.", "Values are capped at 50 mₑ. A heavier mass is only rough, and the interpolation's noise can make it far too light.", "Coordinates of k are in the reciprocal axes of the conventional cell.", "The remaining notes are on the crystal's structure and ground state.", "r²SCAN puts Cu's and Ag's filled d levels too high, so such a compound's gap is typically 1 to 2 eV too narrow, and can close."], "caution": "Some of these results are doubtful; see the notes after them.", "values": {"electron_mass_mₑ": 0.28, "electron_masses_by_direction_mₑ": {"along a": 0.25, "along c": 0.26, "along b": 0.38}, "electron_density_of_states_mass_mₑ": 0.28, "effective_density_of_conduction_states_at_300_K_per_cm3": 3.8e+18, "conduction_bottom_at": "Γ", "distance_to_the_next_conduction_band_eV": 2.55, "hole_mass_mₑ": 0.95, "hole_masses_by_direction_mₑ": {"along c": 0.55, "along a": 0.75, "along b": "over 50"}, "hole_density_of_states_mass_mₑ": 2.7, "effective_density_of_valence_states_at_300_K_per_cm3": 1.1e+20, "valence_top_at": "near k = (0.49, 0, 0)", "distance_to_the_next_valence_band_eV": 0.03}, "measured": ["Measured on AgCl (phase not stated): electron mass 0.411 m_e (polaron mass, at 5 K or lower, cyclotron resonance).", "Measured on AgCl (Fm-3m): electron mass 0.431 m_e (polaron mass, low temperature, cyclotron resonance).", "Measured on AgCl (Fm-3m): electron mass 0.302 m_e.", "Measured on AgCl (Fm-3m): electron mass 0.431 m_e (polaron mass, cyclotron resonance).", "Measured on AgCl (Fm-3m): electron mass 0.43 m_e (polaron).", "Measured on AgCl (Fm-3m): electron mass 0.43 m_e.", "Measured on AgCl (Fm-3m): electron mass 0.41 m_e (polaron)."], "structure": {"cell": {"a": 3.726, "b": 11.108, "c": 3.944}, "sites": [["Ag", "4c", 0, 0.104, 0.25], ["Cl", "4c", 0, 0.366, 0.25]], "relaxed_in": "r²SCAN", "starting_structure": "a calculated one from the Materials Project"}, "ground_state": {"method": "r²SCAN", "program": "dft", "energy_above_hull_meV_per_atom": 30, "magnetic_order": "none"}, "notes_on_the_results": {"notes": ["Holes, whose edge lies at a point near k = (0.49, 0, 0): 0.55 mₑ along c, 0.75 along a and 84 along b, with a harmonic mean of 0.95. Their density-of-states mass, with all bands and valleys, is 2.68 mₑ. At the edge's own wavevector, the next band lies 0.09 eV lower. Among the states within 0.1 eV of the edge, that vertical distance falls to about 0.03 eV.", "The gap of these bands, 1.01 eV, is well under HSE06's with spin–orbit coupling, 1.84, so a light band's mass is probably too light.", "The remaining notes are on the crystal's structure and ground state.", "The crystal lies 30 meV per atom above another structure of this formula, one from the Materials Project in space group Fm-3m."], "on_the_method": {"known_error": "These bands' gap is far from HSE06's, which our tests don't cover, and a light band's mass can then be off by a factor of two or more."}}, "run_times": {"this_property": ["r²SCAN single point with band energies, 6 runs (4 atoms, 120 k-points): from 5 s (bands at 1 k-point) to 9 s (bands at 290 k-points) on 4 vCPUs (AMD EPYC), summing to 44 s.", "BoltzTraP2, band interpolation and Boltzmann transport (4 atoms, 3 bands, 625 irreducible k-points): 8 s on 4 vCPUs (AMD EPYC).", "Together these used 3.5 vCPU-minutes."]}}